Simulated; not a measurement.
{"formula": "Zr2TiIn3", "space_group": "Cmmm", "property": "Bader charges", "method": {"name": "r²SCAN, with Bader's analysis of the density", "program": "our DFT code", "known_error": "In our tests on over 100 crystals, our DFT code's and VASP's mean charges of an element differed by 0.01 e in the median, and by about 0.3 e at most, in perchlorates, where our DFT code's match a calculation with all the electrons."}, "notes": ["A Bader charge is not an oxidation state: in a salt it's usually smaller, and in an alloy it also counts how the atoms share the space.", "Our own script averages the atoms' charges, and gives any maximum of the density on a bond between two like atoms of a non-metal or metalloid to those atoms.", "Electrons between the atoms, as in an electride, count as an atom's unless the density has a maximum there.", "The remaining notes are on the crystal's structure and ground state.", "r²SCAN can give a metal moments that are too large, or that the real one lacks, and can choose the wrong order."], "structure": {"cell": {"a": 4.362, "b": 13.08, "c": 4.44}, "sites": [["Zr", "4i", 0, 0.3371, 0], ["Ti", "2a", 0, 0, 0], ["In", "2c", 0.5, 0, 0.5], ["In", "4j", 0, 0.1642, 0.5]], "relaxed_in": "r²SCAN", "starting_structure": "a calculated one from the Alexandria database"}, "values": {"mean_charges_e": {"Zr": 0.88, "Ti": 0.83, "In": -0.86}, "mean_basin_volumes_Å3": {"Zr": 18.3, "Ti": 14.6, "In": 25.2}}, "ground_state": {"method": "r²SCAN", "program": "our DFT code", "energy_above_hull_meV_per_atom": 0, "magnetic_order": "antiferromagnetic"}, "run_times": {"this_property": ["Our DFT code, r²SCAN single point with Bader charges (12 atoms, 400 k-points, spin-polarised): 44 s on 16 vCPUs (AMD EPYC)."]}}